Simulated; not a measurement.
{"formula": "Tl2ReBr6", "space_group": "P-1", "property": "effective masses", "method": {"name": "r²SCAN+rVV10 without spin–orbit coupling or phonons, as the bare bands' conductivity masses, averaged over each edge's carriers at 300 K", "program": "The DFT code and BoltzTraP2 26.3.1", "known_error": "We have no test on magnets or on bands as narrow as its holes', whose masses depend strongly on the functional, and whose real carriers often hop as small polarons."}, "notes": ["A carrier's mass is the harmonic mean over directions.", "The distance to the next band is the least at one k-point, among the states within 0.1 eV of the edge.", "Spin–orbit coupling on its heavy atoms can change the masses markedly.", "The moments are held in their order, which a real crystal may have lost at 300 K. Another order, even of nearly the same energy, can halve or double a heavy mass.", "The remaining notes are on the crystal's structure and ground state.", "Without a U, the gap in r²SCAN+rVV10 of a compound with moments on an open d shell can be several times too narrow.", "With spin–orbit coupling a gap in r²SCAN+rVV10 is usually too narrow, so it needn't be nearer the real one than the gap without.", "The magnetic orders were compared without spin–orbit coupling, which is strong on Re, and can change which is lowest.", "r²SCAN+rVV10 can choose the wrong magnetic order, or give one to a crystal that really has none."], "caution": "The crystal's structure or ground state is in some doubt; see the notes after the results.", "structure": {"cell": {"a": 6.043, "b": 7.199, "c": 7.202, "alpha": 60.17, "beta": 89.89, "gamma": 89.39}, "sites": [["Tl", "2i", 0.1972, 0.3307, 0.3347], ["Re", "1a", 0, 0, 0], ["Br", "2i", 0.2342, 0.3288, 0.8535], ["Br", "2i", 0.2375, 0.817, 0.3301], ["Br", "2i", 0.2379, 0.8512, 0.8175]], "relaxed_in": "r²SCAN+rVV10", "starting_structure": "a calculated one from the Alexandria database"}, "values": {"electron_mass_mₑ": 2.0, "electron_masses_by_direction_mₑ": {"along [01−1]": 0.73, "at 10° from [111]": 12, "at 16° from the normal to the bc plane": 41}, "electron_mass_within_layers_mₑ": 1.4, "electron_density_of_states_mass_mₑ": 3.7, "effective_density_of_conduction_states_at_300_K_per_cm3": 1.8e+20, "distance_to_the_next_conduction_band_of_its_spin_eV": 0.03, "hole_mass_mₑ": 3.2, "hole_masses_by_direction_mₑ": {"at 2° from [01−1]": 1.3, "at 13° from the normal to the bc plane": 12, "at 13° from [011]": 13}, "hole_mass_within_layers_mₑ": 2.3, "hole_density_of_states_mass_mₑ": 5.5, "effective_density_of_valence_states_at_300_K_per_cm3": 3.2e+20, "distance_to_the_next_valence_band_of_its_spin_eV": 0.0}, "ground_state": {"method": "r²SCAN+rVV10", "program": "dft", "energy_above_hull_meV_per_atom": 26, "magnetic_order": "antiferromagnetic"}, "notes_on_the_results": {"notes": ["The magnetic cell is twice as large as the crystal's primitive cell. That folds the bands, so the next band can be the same one, brought from another wavevector.", "The remaining notes are on the crystal's structure and ground state.", "The crystal's relaxation began in space group C2/m with 9 atoms in the primitive cell, and didn't keep that symmetry.", "The crystal lies 26 meV per atom above another structure of this formula, one from our own calculations in space group Fm-3m.", "A non-collinear magnetic order, of which none was calculated, is likely to be lower."]}, "run_times": {"this_property": ["r²SCAN+rVV10 single point with band energies, 5 runs (18 atoms, 75 k-points, spin-polarised): from 26 s (bands at 62 k-points) to 99 s (bands at 287 k-points) on 16 vCPUs, summing to 4.5 min.", "BoltzTraP2, band interpolation and Boltzmann transport (18 atoms, 12 bands, 580 irreducible k-points): 10 s on 4 vCPUs (Intel Xeon).", "Together these used 73 vCPU-minutes."]}}